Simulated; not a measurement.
{"layers_of": "CH3C", "formula": "C2H3", "series": "Only the coverage changes.", "face": "Mo(111)", "about": "Part of a network of reactions for the thermal atomic layer deposition of Mo on itself. The slab was cut from the crystal at rev-vdW-DF2's lattice (a = 3.149 Å), and is 9.7 Å thick, with its lowest 50% of atoms held. In rev-vdW-DF2 its surface energy is 8% above that of the lowest face that was tried, (110). In rev-vdW-DF2's tests of this slab with Cl, CO and an adatom, a finer k-mesh than the energies' moved an energy of adsorption by up to 0.03 eV (1.5%), a wider cell (where the site was the same) by 0.010 eV (0.6%), and more held layers by 0.06 eV (3.7%), where the percentages are of those energies' mean size.", "method": "Plane-wave PAW DFT in our DFT code. rev-vdW-DF2 made the structures and vibrations, from starts that learned potentials proposed, and r²SCAN+rVV10, optB88-vdW and RPBE are single points on those structures. optB88-vdW is close kin to rev-vdW-DF2, so their agreement shows little. RPBE has no dispersion, so it binds large fragments too weakly, to the slab and to each other. A star marks what is adsorbed. Energies are electronic, with no zero-point energy unless they say so. PET-MAD ran with D3 dispersion. The slab is Mo84, with its lowest 42 atoms held, in a cell of 1.20 nm² by 27.5 Å, with a dipole correction. Its k-mesh is 2×2 shifted for structures and 3×3 shifted for energies, which are extrapolated from a Gaussian smearing of 0.2 eV. Each energy had a search for lower electronic states. rev-vdW-DF2's also tested for a magnet, and the other methods have spin only where it found one. Each layer is the lowest that was found with every copy whole and touching the slab, and with no atom of the slab over about 1.8 Å from its site. It has to repeat with the cell, so an order that doesn't fit is missed. Copies may not come within bonding distance, of about 1.25 single bonds, except by metal, Si or B atoms, or as bare P. Nothing here tests a layer against breaking up, or against a compound of the film.", "known_errors": ["Against 9 binding energies of H, O and small molecules on Ru, Rh and Ir, derived from measurements, the mean absolute error was 0.33 eV (29% of the mean size) in rev-vdW-DF2, 0.49 (43%) in r²SCAN+rVV10, 0.33 (29%) in optB88-vdW and 0.29 (25%) in RPBE. In rev-vdW-DF2, all of them were too strong. RPBE's error is mostly that of NH₃ and two alkanes, which it binds too weakly or not at all. In rev-vdW-DF2, 7 differences between them of over 0.2 eV (0.61 on average) were 25% off, and 100% had the right sign. So rev-vdW-DF2 missed our pass mark (0.2 eV and 25%, with differences under 50% off and 85% right in sign). Trends between faces are barely tested. No measured case had a halogen, a precursor or a large ligand, or was on Mo or a compound.", "Against the 7 densest layers seen in vacuum on Ru and Rh, the mean absolute error was 0.10 of a layer (17% of the mean size) in rev-vdW-DF2, 0.14 (23%) in r²SCAN+rVV10, 0.10 (17%) in optB88-vdW and 0.08 (14%) in RPBE. Ours end where one more molecule binds by under 30 kT, partly at assumed temperatures, and Cl's and Br's were 56% and 31% too dense in rev-vdW-DF2, though slow sticking may limit the measured ones. Against 2 measured falls of binding with coverage on Ru, the mean absolute error was 0.18 eV (41% of the mean size) in rev-vdW-DF2, 0.15 (34%) in r²SCAN+rVV10, 0.18 (40%) in optB88-vdW and 0.07 (16%) in RPBE. So rev-vdW-DF2 met our pass mark (20% in the layers, and 0.2 eV and 50% in the falls). No measured case was of a large ligand, or on Mo or a compound.", "For 42 random fragments and faces, a search twice as long from another seed differed by 0.010 eV a copy on average over 216 counts (4% of their mean change with coverage), and 0.24 at worst, where no atom of the slab had moved by over 0.8 Å. Where one had, it was 0.037 eV a copy on average over 69 counts (11% of their mean change with coverage), and 0.23 at worst.", "In 54 random cases with no spin in the narrower cells, VASP's r²SCAN+rVV10 gave the changes in a copy's mean energy with coverage within 0.011 eV of this program's on average (2.4% of their mean size), and 0.05 eV at worst."], "search": "At each count the learned potential PET-MAD began 80 to 112 relaxations, of ordered and random arrangements and of changes to the lowest. Another learned potential also ranked the lowest, with short anneals. DFT relaxed up to 4 of each count, and a lower one may exist.", "reaction": "2 CH4(g) → CH3C* + 2.5 H2(g)", "how_to_read": "A further copy's energy is the mean for those added since the row before. Structures have z from the clean slab's highest atom, and leave out H. Distances between copies leave out H. Only the last listed copy vibrates, with everything else still, and it needn't be a typical one.", "clean_face_in_rev-vdW-DF2": {"sides_Å": [[11.78, 0.0], [-5.89, 10.2]], "repeats_of_its_smallest_cell": 7, "work_function_eV": 4.27, "highest_atoms_Å": "Mo 2.52 6.31 -1.44; Mo 5.88 3.40 -1.44; Mo 9.25 0.48 -1.44; Mo -1.69 4.86 -1.44; Mo 1.68 1.94 -1.44; Mo -0.85 9.23 -1.44; Mo 6.72 7.77 -1.44; Mo -0.01 6.80 -0.72; Mo 3.36 3.88 -0.72; Mo 6.73 0.97 -0.72; Mo 7.57 5.34 -0.72; Mo -0.85 2.43 -0.72; Mo -3.37 9.71 -0.72; Mo 4.20 8.26 -0.72; Mo 1.67 8.74 0.00; Mo 5.04 5.83 0.00; Mo 8.41 2.91 0.00; Mo -2.53 7.28 0.00; Mo 0.83 4.37 0.00; Mo 4.20 1.45 0.00; Mo -0.01 0.00 0.00"}, "layers": [{"copies": 1, "per_nm²": 0.8, "each_further_copy_eV": {"rev-vdW-DF2": 1.1, "r²SCAN+rVV10": 1.23, "optB88-vdW": 1.18, "RPBE": 1.92, "range": "0.82 eV, 60% of their mean size (0.13 eV without RPBE)", "signs": "agree"}, "in_rev-vdW-DF2": {"copies_by_their_bonds": {"C to 1 Mo; C to 4 Mo": 1}, "bonds_to_the_slab_Å": {"C–Mo": "2.11 to 2.61"}, "mean_bader_charge_e": -1.0, "work_function_eV": 4.05, "largest_move_of_a_slab_atom_Å": 0.2, "the_last_copy's_wavenumbers_cm-1": "145 170 231 332 401 430 938 955 1039 1314 1356 1429 2461 2886 2964", "structure_Å": "C 2.33 2.76 0.51; C 1.76 2.69 1.91"}}, {"copies": 2, "per_nm²": 1.7, "each_further_copy_eV": {"rev-vdW-DF2": 0.79, "r²SCAN+rVV10": 0.92, "optB88-vdW": 0.86, "RPBE": 1.64, "range": "0.85 eV, 81% of their mean size (0.13 eV without RPBE)", "signs": "agree"}, "mean_of_all_copies_eV": {"rev-vdW-DF2": 0.94, "r²SCAN+rVV10": 1.07, "optB88-vdW": 1.02, "RPBE": 1.78}, "in_rev-vdW-DF2": {"copies_by_their_bonds": {"C to 1 Mo; C to 4 Mo": 2}, "bonds_to_the_slab_Å": {"C–Mo": "2.11 to 2.62"}, "to_the_nearest_other_copy_Å": "4.34", "mean_bader_charge_e": -1.04, "work_function_eV": 3.87, "largest_move_of_a_slab_atom_Å": 0.21, "the_last_copy's_wavenumbers_cm-1": "150 178 243 337 401 426 942 956 1038 1317 1356 1431 2464 2877 2957", "structure_Å": "C 6.61 4.15 0.51; C 6.00 4.09 1.90; C 9.89 1.31 0.52; C 9.93 0.71 1.91"}}, {"copies": 4, "per_nm²": 3.3, "each_further_copy_eV": {"rev-vdW-DF2": 0.91, "r²SCAN+rVV10": 1.03, "optB88-vdW": 0.98, "RPBE": 1.79, "range": "0.88 eV, 75% of their mean size (0.12 eV without RPBE)", "signs": "agree"}, "mean_of_all_copies_eV": {"rev-vdW-DF2": 0.93, "r²SCAN+rVV10": 1.05, "optB88-vdW": 1.0, "RPBE": 1.78}, "in_rev-vdW-DF2": {"copies_by_their_bonds": {"C to 1 Mo; C to 4 Mo": 2, "C to 1 Mo; C to 4 Mo; H to 1 Mo": 2}, "bonds_to_the_slab_Å": {"C–Mo": "2.10 to 2.63", "H–Mo": "2.13 to 2.16"}, "to_the_nearest_other_copy_Å": "4.10 to 4.14", "mean_bader_charge_e": -1.05, "work_function_eV": 3.51, "largest_move_of_a_slab_atom_Å": 0.18, "the_last_copy_is_bonded": "C to 1 Mo; C to 4 Mo; H to 1 Mo", "the_last_copy's_wavenumbers_cm-1": "157 198 295 334 406 426 946 962 1048 1314 1353 1443 2404 2860 2944", "structure_Å": "C 3.22 6.98 0.53; C 2.59 6.92 1.90; C -4.46 8.62 0.56; C -4.39 7.91 1.89; C 6.57 4.13 0.52; C 6.58 3.53 1.91; C 9.92 1.25 0.54; C 9.95 0.59 1.90"}}, {"copies": 5, "per_nm²": 4.2, "each_further_copy_eV": {"rev-vdW-DF2": 0.95, "r²SCAN+rVV10": 1.04, "optB88-vdW": 1.01, "RPBE": 1.86, "range": "0.91 eV, 75% of their mean size (0.09 eV without RPBE)", "signs": "agree"}, "mean_of_all_copies_eV": {"rev-vdW-DF2": 0.93, "r²SCAN+rVV10": 1.05, "optB88-vdW": 1.0, "RPBE": 1.8}, "in_rev-vdW-DF2": {"copies_by_their_bonds": {"C to 1 Mo; C to 4 Mo; H to 1 Mo": 3, "C to 1 Mo; C to 4 Mo": 2}, "bonds_to_the_slab_Å": {"C–Mo": "2.09 to 2.63", "H–Mo": "2.12 to 2.15"}, "to_the_nearest_other_copy_Å": "4.01 to 4.10", "mean_bader_charge_e": -1.06, "work_function_eV": 3.33, "largest_move_of_a_slab_atom_Å": 0.18, "the_last_copy_is_bonded": "C to 1 Mo; C to 4 Mo; H to 1 Mo", "the_last_copy's_wavenumbers_cm-1": "160 203 303 325 403 427 945 963 1051 1308 1355 1450 2370 2862 2943", "structure_Å": "C -0.12 9.89 0.59; C -0.87 9.84 1.90; C 3.16 7.04 0.53; C 2.56 6.97 1.92; C -4.46 8.62 0.57; C -4.39 7.91 1.90; C 6.55 4.16 0.52; C 6.56 3.51 1.89; C 9.93 1.27 0.54; C 9.95 0.59 1.89"}}, {"copies": 7, "per_nm²": 5.8, "each_further_copy_eV": {"rev-vdW-DF2": 1.0, "r²SCAN+rVV10": 1.09, "optB88-vdW": 1.04, "RPBE": 1.89, "range": "0.89 eV, 71% of their mean size (0.09 eV without RPBE)", "signs": "agree"}, "mean_of_all_copies_eV": {"rev-vdW-DF2": 0.95, "r²SCAN+rVV10": 1.06, "optB88-vdW": 1.01, "RPBE": 1.83}, "in_rev-vdW-DF2": {"copies_by_their_bonds": {"C to 1 Mo; C to 4 Mo; H to 1 Mo": 7}, "bonds_to_the_slab_Å": {"C–Mo": "2.09 to 2.60", "H–Mo": "2.14 to 2.15"}, "to_the_nearest_other_copy_Å": "4.01 to 4.02", "mean_bader_charge_e": -1.06, "work_function_eV": 2.95, "largest_move_of_a_slab_atom_Å": 0.15, "the_last_copy's_wavenumbers_cm-1": "150 197 285 302 370 408 942 959 1054 1309 1353 1445 2373 2858 2919", "structure_Å": "C 1.54 6.51 0.58; C 1.94 5.95 1.92; C 4.90 3.60 0.58; C 5.30 3.03 1.92; C -2.67 5.06 0.58; C -2.27 4.49 1.92; C 8.27 0.68 0.58; C 8.67 0.12 1.92; C 0.69 2.14 0.58; C 1.10 1.58 1.92; C 5.74 7.97 0.58; C 6.15 7.41 1.92; C -1.83 9.43 0.58; C -1.43 8.86 1.92"}}, {"copies": 8, "per_nm²": 6.7, "each_further_copy_eV": {"rev-vdW-DF2": 2.42, "r²SCAN+rVV10": 2.62, "optB88-vdW": 2.42, "RPBE": 3.39, "range": "0.97 eV, 36% of their mean size (0.20 eV without RPBE)", "signs": "agree"}, "mean_of_all_copies_eV": {"rev-vdW-DF2": 1.13, "r²SCAN+rVV10": 1.26, "optB88-vdW": 1.19, "RPBE": 2.02}, "in_rev-vdW-DF2": {"copies_by_their_bonds": {"C to 1 Mo; C to 4 Mo; H to 1 Mo": 4, "C to 1 Mo; C to 4 Mo": 2, "C to 4 Mo": 1, "C to 2 Mo": 1}, "bonds_to_the_slab_Å": {"C–Mo": "2.03 to 2.63", "H–Mo": "2.04 to 2.12"}, "to_the_nearest_other_copy_Å": "3.02 to 3.74", "mean_bader_charge_e": -1.0, "work_function_eV": 3.05, "largest_move_of_a_slab_atom_Å": 0.29, "the_last_copy_is_bonded": "C to 1 Mo; C to 4 Mo; H to 1 Mo", "the_last_copy's_wavenumbers_cm-1": "148 231 279 334 397 437 943 975 1054 1286 1366 1479 2334 2864 2919", "structure_Å": "C 9.92 1.26 0.56; C 9.95 0.60 1.92; C 3.24 7.12 0.54; C 3.38 6.50 1.91; C -0.15 9.96 0.56; C -0.82 9.92 1.91; C -2.62 5.07 0.57; C -2.37 4.48 1.93; C 6.31 4.08 0.55; C 6.34 3.35 1.88; C 0.31 5.97 1.28; C 0.14 6.40 2.72; C -4.43 8.57 0.56; C -4.41 7.97 1.96; C 2.38 2.65 0.60; C 1.73 2.62 1.96"}}, {"copies": 10, "per_nm²": 8.3, "each_further_copy_eV": {"rev-vdW-DF2": 2.41, "r²SCAN+rVV10": 2.63, "optB88-vdW": 2.43, "RPBE": 3.5, "range": "1.09 eV, 40% of their mean size (0.22 eV without RPBE)", "signs": "agree"}, "mean_of_all_copies_eV": {"rev-vdW-DF2": 1.39, "r²SCAN+rVV10": 1.53, "optB88-vdW": 1.44, "RPBE": 2.32}, "in_rev-vdW-DF2": {"copies_by_their_bonds": {"C to 1 Mo; C to 4 Mo; H to 1 Mo": 6, "C to 2 Mo": 3, "C to 1 Mo; C to 4 Mo": 1}, "bonds_to_the_slab_Å": {"C–Mo": "1.96 to 2.60", "H–Mo": "1.98 to 2.14"}, "to_the_nearest_other_copy_Å": "2.95 to 3.16", "mean_bader_charge_e": -0.92, "work_function_eV": 3.18, "largest_move_of_a_slab_atom_Å": 0.52, "the_last_copy_is_bonded": "C to 1 Mo; C to 4 Mo; H to 1 Mo", "the_last_copy's_wavenumbers_cm-1": "155 209 298 357 436 523 920 992 1054 1282 1353 1540 2340 2899 3041", "structure_Å": "C -0.60 1.48 1.28; C -0.72 1.76 2.76; C 0.83 7.49 1.30; C 0.77 7.14 2.76; C 3.44 6.12 0.34; C 3.55 6.09 1.84; C 5.83 7.95 0.56; C 6.35 8.39 1.90; C 5.12 3.51 0.52; C 5.52 2.86 1.81; C -1.95 9.51 0.54; C -1.73 9.08 1.97; C -1.15 5.45 0.51; C -1.13 4.77 1.85; C 2.23 2.80 0.52; C 2.40 2.14 1.87; C 7.43 5.36 1.35; C 7.54 5.37 2.84; C 8.15 0.71 0.65; C 8.43 0.10 2.00"}}, {"copies": 12, "per_nm²": 10.0, "each_further_copy_eV": {"rev-vdW-DF2": 3.06, "r²SCAN+rVV10": 3.32, "optB88-vdW": 2.99, "RPBE": 4.07, "range": "1.08 eV, 32% of their mean size (0.33 eV without RPBE)", "signs": "agree"}, "mean_of_all_copies_eV": {"rev-vdW-DF2": 1.67, "r²SCAN+rVV10": 1.83, "optB88-vdW": 1.7, "RPBE": 2.61}, "in_rev-vdW-DF2": {"copies_by_their_bonds": {"C to 1 Mo; C to 4 Mo; H to 1 Mo": 5, "C to 3 Mo": 3, "C to 2 Mo": 2, "C to 4 Mo": 1, "C to 1 Mo": 1}, "bonds_to_the_slab_Å": {"C–Mo": "1.81 to 2.63", "H–Mo": "1.99 to 2.10"}, "to_the_nearest_other_copy_Å": "2.74 to 3.04", "mean_bader_charge_e": -0.83, "work_function_eV": 3.23, "largest_move_of_a_slab_atom_Å": 0.59, "the_last_copy_is_bonded": "C to 3 Mo", "the_last_copy's_wavenumbers_cm-1": "173 245 301 340 351 394 918 972 1002 1333 1418 1424 2889 2921 2953", "structure_Å": "C -0.31 6.08 1.16; C -0.40 6.35 2.63; C 5.88 7.83 0.52; C 6.19 7.16 1.82; C -0.61 3.20 1.26; C -0.70 3.10 2.74; C -3.51 9.51 1.30; C -3.26 9.24 2.75; C 5.24 2.82 0.37; C 5.59 3.16 1.82; C 8.23 1.03 0.49; C 8.54 1.28 1.94; C -0.34 9.94 0.50; C -0.09 9.44 1.89; C 2.90 5.35 0.51; C 2.44 5.39 1.94; C 3.09 8.36 1.26; C 3.30 8.26 2.73; C 2.24 2.57 0.54; C 2.44 2.19 1.98; C -0.05 0.08 2.31; C -0.06 0.14 3.79; C 8.61 5.05 1.21; C 8.37 5.18 2.70"}}, {"copies": 13, "per_nm²": 10.8, "each_further_copy_eV": {"rev-vdW-DF2": 3.94, "r²SCAN+rVV10": 4.11, "optB88-vdW": 3.93, "RPBE": 4.98, "range": "1.05 eV, 25% of their mean size (0.18 eV without RPBE)", "signs": "agree"}, "mean_of_all_copies_eV": {"rev-vdW-DF2": 1.84, "r²SCAN+rVV10": 2.0, "optB88-vdW": 1.87, "RPBE": 2.79}, "in_rev-vdW-DF2": {"copies_by_their_bonds": {"C to 1 Mo; C to 4 Mo; H to 1 Mo": 5, "C to 3 Mo": 2, "C to 1 Mo": 2, "C to 2 Mo": 2, "C to 4 Mo": 2}, "bonds_to_the_slab_Å": {"C–Mo": "1.81 to 2.62", "H–Mo": "1.98 to 2.15"}, "to_the_nearest_other_copy_Å": "2.73 to 2.99", "mean_bader_charge_e": -0.8, "work_function_eV": 3.31, "largest_move_of_a_slab_atom_Å": 0.58, "the_last_copy_is_bonded": "C to 2 Mo", "the_last_copy's_wavenumbers_cm-1": "216 299 331 371 404 485 911 988 1084 1320 1417 1433 2890 2980 3013", "structure_Å": "C 2.12 3.12 0.80; C 2.13 2.69 2.23; C -0.20 0.67 2.06; C -0.22 0.88 3.53; C -1.26 6.97 1.53; C -1.04 6.88 3.02; C 5.07 3.38 0.49; C 5.38 2.76 1.83; C 3.94 8.68 1.27; C 3.87 8.66 2.76; C 8.39 0.91 0.48; C 8.65 1.39 1.88; C 4.94 5.67 2.26; C 4.80 5.62 3.72; C 7.59 5.14 1.20; C 7.74 4.93 2.69; C 1.53 6.66 0.59; C 1.97 6.30 1.99; C -1.25 3.91 0.43; C -0.89 4.03 1.88; C -0.09 9.99 0.45; C 0.19 9.60 1.87; C -4.70 8.37 0.51; C -4.64 7.96 1.95; C -2.68 10.27 1.28; C -2.68 10.08 2.77"}}, {"copies": 14, "per_nm²": 11.6, "each_further_copy_eV": {"rev-vdW-DF2": 4.7, "r²SCAN+rVV10": 4.96, "optB88-vdW": 4.81, "RPBE": 6.05, "range": "1.35 eV, 26% of their mean size (0.26 eV without RPBE)", "signs": "agree"}, "mean_of_all_copies_eV": {"rev-vdW-DF2": 2.05, "r²SCAN+rVV10": 2.21, "optB88-vdW": 2.08, "RPBE": 3.02}, "in_rev-vdW-DF2": {"copies_by_their_bonds": {"C to 1 Mo; C to 4 Mo; H to 1 Mo": 5, "C to 2 Mo": 3, "C to 4 Mo": 2, "C to 1 Mo": 2, "C to 1 Mo; C to 4 Mo": 1, "C to 3 Mo": 1}, "bonds_to_the_slab_Å": {"C–Mo": "1.80 to 2.68", "H–Mo": "1.96 to 2.15"}, "to_the_nearest_other_copy_Å": "2.68 to 2.92", "mean_bader_charge_e": -0.78, "work_function_eV": 3.19, "largest_move_of_a_slab_atom_Å": 0.61, "the_last_copy_is_bonded": "C to 3 Mo", "the_last_copy's_wavenumbers_cm-1": "192 268 305 398 434 460 958 983 1083 1346 1426 1445 2951 3015 3033", "structure_Å": "C 4.27 8.33 1.30; C 4.15 8.40 2.80; C -2.88 4.87 0.54; C -3.07 4.64 2.03; C 1.76 6.53 0.33; C 1.97 6.65 1.80; C -5.78 10.29 2.29; C -5.56 10.29 3.76; C -0.93 6.82 1.20; C -0.83 6.80 2.70; C 9.85 1.34 0.49; C 9.30 1.31 1.88; C 1.96 1.01 0.45; C 2.33 1.51 1.80; C -1.93 9.27 0.41; C -1.59 9.60 1.82; C -0.11 3.44 1.39; C -0.28 3.39 2.88; C 1.15 10.01 1.46; C 0.99 10.15 2.96; C 6.14 2.43 0.64; C 5.99 2.84 2.10; C 7.05 7.00 0.48; C 7.53 7.50 1.83; C 5.28 5.87 2.35; C 5.49 5.79 3.81; C 3.26 4.24 1.30; C 3.12 4.12 2.80"}}], "denser_layers": "With 15 copies PET-MAD's relaxations left no such layer: two copies came within bonding distance (32 starts). DFT didn't try that count. Beyond 13 in the cell further copies bind over 3.5 eV more weakly than a lone one in rev-vdW-DF2, so those rows are forced packings. A real layer may saturate well before that.", "lower_structures": ["In rev-vdW-DF2, with 12 in the cell, a start in which two copies came within bonding distance ended 0.83 eV a cell lower, so that layer is at best metastable.", "In rev-vdW-DF2, with 13 in the cell, a start in which two copies came within bonding distance ended 0.74 eV a cell lower, so that layer is at best metastable."], "whether_the_methods_agree_on_further_copies": {"margin_eV": 0.05, "on_each_member's_sign": {"agree": 10, "disagree": 0}, "on_each_pair's_order": {"agree": 41, "disagree": 0, "too_close_to_tell": 4}}, "run_times": ["a search for a fragment's layers with the learned potential PET-MAD (189 atoms): 8,487 s on 16 vCPUs (Intel Xeon).", "anneals by molecular dynamics, and relaxations with a learned potential, and not DFT, 10 runs (89 to 154 atoms): 28 to 122 s each on one shared H100.", "relaxations with a learned potential, and not DFT, 10 runs (89 to 154 atoms): 1 to 2 s each on one shared H100.", "rev-vdW-DF2 relaxation of a slab in our DFT code, 39 runs (84 to 154 atoms): 71 to 1,254 s each on 16 vCPUs (AMD EPYC, Intel Xeon).", "rev-vdW-DF2 single point on a slab in our DFT code, with a search for lower electronic states, 12 runs (84 to 154 atoms): 73 to 1,878 s each on 16 vCPUs (AMD EPYC, Intel Xeon).", "r²SCAN+rVV10 single point on a slab in our DFT code, with a search for lower electronic states, 11 runs (84 to 154 atoms): 220 to 783 s each on 16 vCPUs (AMD EPYC, Intel Xeon).", "optB88-vdW single point on a slab in our DFT code, with a search for lower electronic states, 11 runs (84 to 154 atoms): 70 to 241 s each on 16 vCPUs (AMD EPYC, Intel Xeon).", "RPBE single point on a slab in our DFT code, with a search for lower electronic states, 11 runs (84 to 154 atoms): 67 to 352 s each on 16 vCPUs (AMD EPYC, Intel Xeon).", "rev-vdW-DF2 force constants of an adsorbate by finite differences in our DFT code, 10 runs (89 to 154 atoms): 681 to 2,842 s each on 16 vCPUs (AMD EPYC, Intel Xeon)."]}